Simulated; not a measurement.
{"formula": "Y3Ru2In", "space_group": "P4/mmm", "property": "relaxed structure and formation energy", "method": {"name": "r²SCAN", "program": "dft", "known_error": "On alloys and other crystals with few anions or none in our tests, it missed measured formation enthalpies by 0.05 eV per atom and volumes by 1.5% on average. Its competing phases and elements may have used any of our builds. Put on one zero, their energies agreed within 0.13 meV per atom in nine of ten, but about one magnetic run in fifty ended in another state."}, "notes": ["A learned potential took the relaxation's first steps, and DFT finished it. No distortion of lower symmetry was looked for, except any that an order of spins or orbitals brings, so the crystal may be unstable against one.", "The hull is built from a list of measured and predicted phases of these elements, in the same method. Most of those were relaxed by a learned potential and then loosely by DFT, which in a few left the potential's cell as it was.", "In our tests the cohesive energies of 22 transition metals missed by 0.4 eV per atom on average, and a compound carries its elements' errors in proportion.", "The states at the Fermi level are averaged over about 0.1 eV.", "A label such as Y1 counts that element's sites, in the structure's order.", "The formation energy is relative to hcp Y (ferromagnetic in r²SCAN, unlike the real metal; the moments lower that metal by about 40 meV per Y atom), hcp Ru and tetragonal In.", "Our list of phases has no other structure of this formula, so none was compared."], "structure": {"cell": {"a": 3.467, "c": 10.945}, "sites": [["Y", "1a", 0, 0, 0], ["Y", "2g", 0, 0, 0.3007], ["Ru", "2h", 0.5, 0.5, 0.157], ["In", "1d", 0.5, 0.5, 0.5]], "relaxed_in": "r²SCAN", "before_relaxation": {"source": "a calculated one from the Open Quantum Materials Database", "space_group": "P4/mmm", "cell": {"a": 3.479, "c": 10.971}, "sites": [["Y", "1a", 0, 0, 0], ["Y", "2g", 0, 0, 0.3019], ["Ru", "2h", 0.5, 0.5, 0.1584], ["In", "1d", 0.5, 0.5, 0.5]]}}, "values": {"formation_energy_eV_per_atom": -0.454, "energy_above_hull_meV_per_atom": 3, "cohesive_energy_eV_per_atom": 5.01, "band_gap_eV": 0.0, "states_at_fermi_level_per_eV_per_atom": 0.51, "unenhanced_sommerfeld_coefficient_mJ_per_K2_per_mol_of_atoms": 1.2, "density_g_per_cm3": 7.37, "volume_Å3_per_atom": 21.93, "magnetic_order": "none", "dimensions_of_bonding": 3, "is_polar": false, "nearest_neighbours_Å": {"Y–Ru": 2.91, "Y–In": 3.28}, "neighbours": {"Y1": "8 Ru at 2.99 Å and 6 Y (2 at 3.29 and 4 at 3.47 Å)", "Y2": "4 Ru at 2.91 Å, 4 In at 3.28 Å and 5 Y (1 at 3.29 and 4 at 3.47 Å)", "Ru": "8 Y (4 at 2.91 and 4 at 2.99 Å) and 5 Ru (1 at 3.44 and 4 at 3.47 Å)", "In": "8 Y at 3.28 Å and 4 In at 3.47 Å"}, "shortest_distances_of_other_pairs_Å": {"Ru–In": 3.75}, "lowest_mixture_of_other_formulas": [{"formula": "Y2RuIn", "space_group": "P4/mmm", "share_of_atoms": 0.667, "formation_energy_eV_per_atom": -0.523, "structure_is_by_analogy": true}, {"formula": "Y3Ru2", "space_group": "I4/mmm", "share_of_atoms": 0.208, "formation_energy_eV_per_atom": -0.331, "structure_is_by_analogy": true}, {"formula": "YRu2", "space_group": "P6_3/mmc", "share_of_atoms": 0.125, "formation_energy_eV_per_atom": -0.314, "structure_is_from": "the Materials Project"}], "energy_above_that_mixture_meV_per_atom": 3}, "notes_on_the_results": {"notes": ["The relaxed crystal is itself among the listed phases, one from OQMD.", "No lower state came from starting with parallel or opposed spins."]}, "run_times": {"relaxation_and_ground_state": ["The learned potential PET-MAD, first guess at the structure, which DFT may not use (6 atoms): 13 s on 4 vCPUs (AMD EPYC).", "r²SCAN single point, 11 runs: from 7 s (6 atoms, 256 k-points, light settings) to 25 s (12 atoms, 128 k-points, spin-polarised, light settings) on 4 vCPUs (AMD EPYC), summing to 2.6 min.", "r²SCAN relaxation (6 atoms, 288 k-points, 5 steps): 15 s on 4 vCPUs (AMD EPYC).", "r²SCAN relaxation (6 atoms, 726 k-points, 4 steps): 8 s on 16 vCPUs (AMD EPYC).", "r²SCAN single point with band energies (6 atoms, 324 k-points, bands at 175 k-points): 15 s on 4 vCPUs (AMD EPYC).", "Together these used 15 vCPU-minutes."]}}